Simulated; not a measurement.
{"formula": "Ba5Sb3F", "space_group": "I4/mcm", "property": "barrier to an ion's migration", "of": {"ion": "Ba", "charge": 2, "mechanism": "interstitial", "path": "the easiest"}, "method": {"name": "r²SCAN+rVV10 in a supercell, on paths from nudged elastic bands in the learned potential PET-MAD", "program": "The DFT code, with UPET 0.3.1 and ASE 3.30 for the paths", "known_error": "For insulators' own interstitials we have compared only four barriers with measurements, and plain r²SCAN was 0.2 to 0.4 eV too low for F in three fluorites, and 0.06 for Ag in AgBr."}, "notes": ["The barrier is the least energy, above the lowest form of one isolated interstitial, at which the hops that were found join into an endless path. The energy to make the interstitial, its binding to other defects, and zero-point motion are left out.", "The supercell has 72 atoms and repeats every 13.3 Å, with the crystal's lattice held. The interstitial is made by adding Ba²⁺, against a uniform background charge, so no polaron goes with it.", "The potential's own figures and the hops' lengths come from structures that the learned potential PET-MAD relaxed and DFT didn't. The potential was trained on r²SCAN, and has no notion of charge.", "DFT starts each form from the potential's structure, and can relax it into another, so two forms with one energy in DFT may have become the same.", "Within one search, any second potential only recalculates the energies, with no atom moved, and its figures aren't given here.", "An element's sites are numbered in the order in which the structure lists them.", "The search follows a limited number of forms and hops, and can miss a lower path.", "Fixed settings of the search for hops, unless a run says otherwise: BFGS relaxes the defect's forms to 0.015 eV/Å or for 150 steps, whichever comes first. Each hop is first relaxed halfway along, in up to 5 of the roomiest ways past the atoms in between. Only hops that may bear on a barrier, and a few more, get a band, by one of those ways. Another way gets one only if its middle lies below that band's top, so a lower way can be missed. A band starts with 5 to 9 images between its ends, and has springs of 1 eV/Å² and the improved tangent. FIRE moves it to 0.3 eV/Å or for 25 steps, and then, with its top image climbing and looser limits for the others, to 0.04 eV/Å or for 80 steps. A band that passes a resting place is split there. A top image that hasn't settled is then moved on its own, by BFGS. A hop is given up if its ends relax to other places, if over 0.12 eV/Å is left on its top image, or if an atom jumps over 2.2 Å between images. In a larger cell BFGS relaxes each form and saddle to 0.01 eV/Å or for 110 steps, with a saddle kept from moving along its unstable mode, or along its band if none is found. It counts as lost there if its fastest atom's distance to one of its 4 nearest neighbours changes by over 0.3 Å. Any band still running 120 minutes into the search is stopped, and so is any relaxation at 180 minutes.", "Fixed settings of the denser bands in PET-MAD: up to 12 hops that still have no saddle, and may decide the easiest path or the barrier that was asked for, get such bands from two starts, and keep the lower. Those have 7 to 35 images between their ends, whatever number the run has set, and springs of 5 eV/Å². FIRE moves them whole for up to 250 steps, and only then do their top images climb, by BFGS. They are given up 220 minutes into the search, and in this potential the search's other two limits on time are 180 minutes longer than usual.", "Fixed settings of DFT's correction of a hop: it takes up to 10 quasi-Newton steps, which start from the potential's force constants and move no atom over 0.2 Å. They end once the next is predicted to change the energy by under 0.02 eV, or 0.06 after the last that is allowed, and that change is added. A saddle whose first forces reach 0.15 eV/Å (rms) is also tested by a step off it, if any step is left.", "The values leave out spin–orbit coupling.", "The remaining notes are on the crystal's structure and ground state.", "Without spin–orbit coupling, a narrow gap in r²SCAN+rVV10 of a compound of Sb, Te, Hg or Tl can be too wide as well as too narrow.", "With spin–orbit coupling a gap in r²SCAN+rVV10 is usually too narrow, so it needn't be nearer the real one than the gap without."], "caution": "Some of these results are doubtful; see the notes after them.", "structure": {"cell": {"a": 9.401, "c": 15.391}, "sites": [["Ba", "4c", 0, 0, 0], ["Ba", "16l", 0.1532, 0.6532, 0.1426], ["Sb", "4a", 0, 0, 0.25], ["Sb", "8h", 0.3488, 0.8488, 0], ["F", "4b", 0, 0.5, 0.25]], "relaxed_in": "r²SCAN+rVV10", "starting_structure": "a guess, made by putting other elements into another crystal's structure, and relaxing or resizing it with learned potentials"}, "values": {"barrier_eV": 0.22, "path_crosses_the_crystal": "in all three directions", "hops_calculated_in_DFT": [{"between": "form A and form B", "atoms_move_by_Å": [2.25, 1.52], "saddle_above_the_lowest_form_eV": 0.1}, {"between": "form B and form B", "length_Å": 1.54, "direction": "along ⟨221⟩", "saddle_above_the_lowest_form_eV": 0.11}, {"between": "form A and form B", "atoms_move_by_Å": [2.43, 1.52], "saddle_above_the_lowest_form_eV": 0.12}, {"between": "form A and form C", "atoms_move_by_Å": [1.84, 1.56, 1.52], "saddle_above_the_lowest_form_eV": 0.22}, {"between": "form A and form B", "atoms_move_by_Å": [2.0, 1.52], "saddle_above_the_lowest_form_eV": 0.26}, {"between": "form A and form A", "atoms_move_by_Å": [2.93, 1.63, 1.52], "saddle_above_the_lowest_form_eV": 0.28}], "energy_above_the_lowest_form_eV": {"form A": 0.0, "form B": 0.04, "form C": 0.06}, "neighbours_of_the_ion_that_moves_farthest": {"at_the_limiting_saddle": "3 Sb at 3.13 to 3.37 Å and 1 F at 3.77 Å", "nearest_other_atom_there": "Ba at 3.25 Å", "nearest_Sb_there_had_they_not_moved": "2.39 to 3.61 Å"}, "by_the_learned_potential_alone": {"barrier_without_size_correction_eV": null, "energies_along_the_limiting_hop_without_size_correction_eV": [0.0, 0.04, 0.17, 0.23, 0.22, 0.2, 0.19], "limiting_hop_bows_by_Å": 0.1}}, "ground_state": {"method": "r²SCAN+rVV10", "program": "dft", "energy_above_hull_meV_per_atom": 0, "magnetic_order": "none"}, "notes_on_the_results": {"notes": ["In PET-MAD the perfect supercell is slightly unstable: relaxed from small random shifts, its atoms end up to 0.17 Å from their sites, and its energy falls by 0.8 meV per atom, or 0.06 eV in all. The hops are those of the distorted supercell, with one of each kind standing for the rest, though sites that should be alike differ by 0.02 eV.", "As the potential relaxes it in this supercell, without DFT, the interstitial can rest in several forms. Form A is a pair of Ba atoms 3.12 Å apart, in place of one on a site of Ba2. Form B, which is 0.11 eV higher, is at (0.14, 0.24, 0.22), with 1 F at 2.60 Å, 2 Sb at 3.27 to 3.33 Å and 3 Ba at 3.21 to 3.65 Å. Form C, which is 0.17 eV higher, is a pair of Ba atoms 3.08 Å apart, in place of one on a site of Ba1.", "The path that was followed crosses the crystal in the (1 −1 0) plane. With other hops, which only the potential followed here and puts no higher than the limiting one, a path crosses the crystal in all three directions.", "The barrier isn't corrected for the strain between the defect and its periodic copies, which is often worth 0.1 eV. The potential's correction, from a cell of 288 atoms (24.3 Å), wasn't applied, since its energies shift there against each other by up to 0.47 eV, which is more than strain would explain, so the cell's size may matter more than usual. The potential's own barrier is about the same in both cells, at 0.23 and 0.27 eV.", "On the potential's interstitial and saddle, r²SCAN+rVV10 found forces of 0.06 eV/Å (rms). Relaxing them in r²SCAN+rVV10 moved atoms by up to 0.11 Å. That took 1 step for the interstitial and 1 step for the saddle.", "Of 22 candidate hops, the potential has a finished band for 13. The search dropped 7 of the 22 beforehand, for lying over about 5 eV halfway or for sliding to another resting place. With no correction for the cell's size, it has the limiting hop's top at 0.23 eV. The lowest hop that this calculation left to the potential is one from form C to form C, in which the interstitial only turns in place, 2 atoms moving by 0.99 and 0.95 Å, with its top at 0.25 eV. Those with no finished band include one from form B to form B, of 2.15 Å, whose roughly relaxed middle lies at 0.30 eV.", "Joining hops into one network in all three directions takes 0.22 eV, by a calculation that rests partly on structures which only the potential relaxed.", "The potential's own barrier has no value, since the interstitial's forms shift against each other by 0.43 eV between supercells of 72 and 288 atoms. Taken as they stand, its energies give 0.23 eV in this supercell."]}, "run_times": {"this_property": ["The learned potential PET-MAD, relaxations and nudged elastic bands for an interstitial's hops, then single points of the smaller cell in PET-OMat (73 atoms, at least 13 paths, minima and saddles relaxed again with 289 atoms): 17 min on 16 vCPUs (AMD EPYC).", "The learned potential PET-MAD, finite-difference Hessian to precondition DFT's steps, 9 runs (73 atoms): 48 to 57 s each on 4 vCPUs (AMD EPYC), summing to 8.0 min.", "r²SCAN+rVV10 single point, 18 runs (73 atoms, 2 k-points, charged cell): 15 to 50 s each on 16 vCPUs, summing to 6.6 min.", "Together these used 6.7 vCPU-hours."]}}